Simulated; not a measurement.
{"series": "2 H at the O vacancy of amorphous Al₂O₃ in a stack of amorphous Al₂O₃ on amorphous SiO₂, by its depth at interface 1, amorphous Al₂O₃ under amorphous SiO₂", "what_changes": "its depth, and with it the local bonds and strain, which differ from site to site", "about": "These values are gathered from the members' own records, and the series may have further members that aren't given here. A pair of members is compared in the methods that have both. The methods disagree on it if two put it in opposite orders, each by more than any stated margin, and it's otherwise too close to tell if one is within that margin. Signs are counted likewise. A percentage is null where the mean size is within the margin. Agreement between methods doesn't show that they're right.", "quantities": [{"quantity": "the binding energy against the free atoms or radicals, in eV, with the Fermi level at mid-gap in amorphous Al₂O₃", "methods_and_checks": ["Plane-wave PAW DFT, with waves that fade out about a cutoff of 510 eV and end at 561, the one k-point (¼, ¼, ¼) and 0.01 eV of Gaussian smearing. The meta-GGA r²SCAN and the screened hybrid HSE06 each relaxed all the atoms, at a fixed lattice. The learned potential PET-MAD proposed the forms. Each defect is in its lowest held charge, and a group such as OH is whole unless a note says otherwise. A layer's band edges are calculated apart, in the same functional on a k-mesh, and lined up by the potential at its inner atoms. They are the bulk material's, and lack a thin layer's confinement, though a monolayer's are those of the lone sheet. A crystal's have r²SCAN's shift from spin–orbit coupling, which nothing else has, and a glass's lie in the tails of its bands. Against 10 measured activation energies of H₂'s reaction with dangling bonds and of the H's loss, with zero-point terms, HSE06 was 0.35 eV off on average (16% of their size). That missed our marks, but beat predicting no change between like cases. The others' mean misses were: HISS 0.36 eV (17%), r²SCAN 0.39 eV (18%). At the Si and Ge of a channel, its barriers counted from H₂ in the gas were on average 0.33 eV too low (21%), and its energies to free an H atom 0.48 eV too high (18%). Some of the measured barriers count from H₂ dissolved in the oxide, which could move that first error by 0.1 eV (6%) either way. Those are all in Si, SiGe, SiC or SiO₂, and no other material's, passivant's or step's energy was checked. r²SCAN's anharmonic X–H stretches were on average 2.6% from 12 measured ones, some of them on free surfaces. That failed our check, as it did no better between like cases than predicting no change. Against 10 measured levels of dangling bonds at Si and SiC under SiO₂, HSE06 was 0.58 eV off on average (28% of the gap). That failed our check, as it did no better between like cases than predicting no change. On Si its +1/0 levels were on average 0.31 eV too low (28%), and its 0/−1 levels 0.13 eV too high (12%). On SiC those of a C adatom over a second-layer C, which may not be the measured centre, were 2.01 eV too high (62%). Against 46 measured levels of main-group defects in bulk crystals, placed in the middle of such stacks' channels, HSE06 gave a value for 43, and was 0.13 eV off on average (7% of the gap). That missed our marks, but beat predicting no change between like cases. Against 24 measured levels of transition metals placed likewise, HSE06 was 0.18 eV off on average (13% of the gap). That passed our check. Against 9 measured levels in insulators, which are less surely assigned, HSE06 gave a value for 7, and was 0.54 eV off on average (8% of the insulator's calculated gap), mostly too low. That missed our marks, but beat predicting no change between like cases. Against 36 measured valence offsets at insulators, HSE06 was 0.73 eV off on average (36% of their size), mostly too low. That missed our marks, but beat predicting no change between like cases. HSE06's isotropic hyperfine couplings were a median of 22% from 9 measured ones. That missed our marks, but beat predicting no change between like cases."], "members": [{"member": "at a depth of 1.2 Å (O118, which was bonded to three Al)", "note": "At mid-gap HSE06 has the charge +2 when bare, and +2 with the passivant. In HSE06's charge +4 the passivant has left the vacancy's neighbours, and bonds only to O77 and O194. That charge's energies and levels are those of the open vacancy with the passivant beside it. In HSE06's charge +3 the passivant has left the vacancy's neighbours, and bonds only to O77 and O194. That charge's energies and levels are those of the open vacancy with the passivant beside it. This site's other passivants may count from the higher form, so their energies needn't compare with these. Bare: In HSE06's charge −1 and −2 every held start rebonded, so that the defect left the site at which it was made, or spread into the glass. A level to a charge that stayed includes that rearrangement, which needn't be undone when the carrier returns. Bare: In HSE06 these atoms have left their sites in the clean stack, by up to 2.0 Å: in charge +2 and +1, Al8. The energies and levels of such a charge include that rearrangement. Bare: In HSE06's charge +2 and +1 the stack has rebonded well beyond the defect, and an atom over 5 Å away has moved by over 1 Å. Its energy and levels include that rearrangement. Bare: In HSE06 the far atoms' potential fits the model of charge +2 poorly, so its correction is less sure. With the passivant: In HSE06's charge +1 every held start rebonded, so that the defect left the site at which it was made, or spread into the glass. A level to a charge that stayed includes that rearrangement, which needn't be undone when the carrier returns. With the passivant: In r²SCAN charge 0 lies 0.37 eV lower, by its relaxation alone, once the defect has moved to a site nearby, which isn't counted here. With the passivant: In HSE06 these atoms have left their sites in the clean stack, by up to 2.0 Å: in charge +4 and +3, Al8. The energies and levels of such a charge include that rearrangement. With the passivant: In charge 0 the atoms ended in different forms in HSE06 and r²SCAN, so part of their difference is one of structure. With the passivant: In HSE06's charge +4 and +3 the stack has rebonded well beyond the defect, and an atom over 5 Å away has moved by over 1 Å. Its energy and levels include that rearrangement. With the passivant: In HSE06 the far atoms' potential fits the model of charge +4 and +3 poorly, so its correction is less sure. "}, {"member": "at a depth of 2.1 Å (O98, which was bonded to three Al)", "note": "At mid-gap HSE06 has the charge +2 when bare, and +2 with the passivant. In HSE06's charge +4 the passivant has left the vacancy's neighbours, and bonds only to O94 and O218. That charge's energies and levels are those of the open vacancy with the passivant beside it. Bare: In HSE06 the far atoms' potential fits the model of charge +2 poorly, so its correction is less sure. With the passivant: In HSE06 the far atoms' potential fits the model of charge +4 poorly, so its correction is less sure."}, {"member": "at a depth of 5.2 Å (O175, which was bonded to four Al)", "note": "At mid-gap HSE06 has the charge +2 when bare, and +2 with the passivant. In HSE06's charge +4 the passivant has left the vacancy's neighbours, and bonds only to O191 and O167. That charge's energies and levels are those of the open vacancy with the passivant beside it. In HSE06's charge +3 the passivant has left the vacancy's neighbours, and bonds only to O191, O81 and O167. That charge's energies and levels are those of the open vacancy with the passivant beside it. In HSE06's charge +1 the added atoms are a molecule, H₂, with no bond to the stack. So they don't passivate it, and their binding energy is that molecule's own bond, less the cost of its place there. This site's other passivants may count from the higher form, so their energies needn't compare with these. Bare: In HSE06 these atoms have left their sites in the clean stack, by up to 1.9 Å: in charge +2 and +1, Al16 and O73. The energies and levels of such a charge include that rearrangement. Bare: In charge 0 the atoms ended in different forms in HSE06 and r²SCAN, so part of their difference is one of structure. Bare: In HSE06's charge +2 and +1 the stack has rebonded well beyond the defect, and an atom over 5 Å away has moved by over 1 Å. Its energy and levels include that rearrangement. With the passivant: In HSE06 these atoms have left their sites in the clean stack, by up to 2.0 Å: in charge +4 and +2, Al16 and O73; in charge +3, O73. The energies and levels of such a charge include that rearrangement. With the passivant: In HSE06's charge +4, +3 and +2 the stack has rebonded well beyond the defect, and an atom over 5 Å away has moved by over 1 Å. Its energy and levels include that rearrangement. With the passivant: In HSE06 the far atoms' potential fits the model of charge +4 and +3 poorly, so its correction is less sure.", "HISS": 4.46}]}, {"quantity": "the energy that passivation takes up, in eV, with atoms exchanged with their elements and the Fermi level at mid-gap in amorphous Al₂O₃", "methods_and_checks": ["Plane-wave PAW DFT, with waves that fade out about a cutoff of 510 eV and end at 561, the one k-point (¼, ¼, ¼) and 0.01 eV of Gaussian smearing. The meta-GGA r²SCAN and the screened hybrid HSE06 each relaxed all the atoms, at a fixed lattice. The learned potential PET-MAD proposed the forms. Each defect is in its lowest held charge, and a group such as OH is whole unless a note says otherwise. A layer's band edges are calculated apart, in the same functional on a k-mesh, and lined up by the potential at its inner atoms. They are the bulk material's, and lack a thin layer's confinement, though a monolayer's are those of the lone sheet. A crystal's have r²SCAN's shift from spin–orbit coupling, which nothing else has, and a glass's lie in the tails of its bands. Against 10 measured activation energies of H₂'s reaction with dangling bonds and of the H's loss, with zero-point terms, HSE06 was 0.35 eV off on average (16% of their size). That missed our marks, but beat predicting no change between like cases. The others' mean misses were: HISS 0.36 eV (17%), r²SCAN 0.39 eV (18%). At the Si and Ge of a channel, its barriers counted from H₂ in the gas were on average 0.33 eV too low (21%), and its energies to free an H atom 0.48 eV too high (18%). Some of the measured barriers count from H₂ dissolved in the oxide, which could move that first error by 0.1 eV (6%) either way. Those are all in Si, SiGe, SiC or SiO₂, and no other material's, passivant's or step's energy was checked. r²SCAN's anharmonic X–H stretches were on average 2.6% from 12 measured ones, some of them on free surfaces. That failed our check, as it did no better between like cases than predicting no change. Against 10 measured levels of dangling bonds at Si and SiC under SiO₂, HSE06 was 0.58 eV off on average (28% of the gap). That failed our check, as it did no better between like cases than predicting no change. On Si its +1/0 levels were on average 0.31 eV too low (28%), and its 0/−1 levels 0.13 eV too high (12%). On SiC those of a C adatom over a second-layer C, which may not be the measured centre, were 2.01 eV too high (62%). Against 46 measured levels of main-group defects in bulk crystals, placed in the middle of such stacks' channels, HSE06 gave a value for 43, and was 0.13 eV off on average (7% of the gap). That missed our marks, but beat predicting no change between like cases. Against 24 measured levels of transition metals placed likewise, HSE06 was 0.18 eV off on average (13% of the gap). That passed our check. Against 9 measured levels in insulators, which are less surely assigned, HSE06 gave a value for 7, and was 0.54 eV off on average (8% of the insulator's calculated gap), mostly too low. That missed our marks, but beat predicting no change between like cases. Against 36 measured valence offsets at insulators, HSE06 was 0.73 eV off on average (36% of their size), mostly too low. That missed our marks, but beat predicting no change between like cases. HSE06's isotropic hyperfine couplings were a median of 22% from 9 measured ones. That missed our marks, but beat predicting no change between like cases."], "members": [{"member": "at a depth of 1.2 Å (O118, which was bonded to three Al)", "note": "At mid-gap HSE06 has the charge +2 when bare, and +2 with the passivant. In HSE06's charge +4 the passivant has left the vacancy's neighbours, and bonds only to O77 and O194. That charge's energies and levels are those of the open vacancy with the passivant beside it. In HSE06's charge +3 the passivant has left the vacancy's neighbours, and bonds only to O77 and O194. That charge's energies and levels are those of the open vacancy with the passivant beside it. This site's other passivants may count from the higher form, so their energies needn't compare with these. Bare: In HSE06's charge −1 and −2 every held start rebonded, so that the defect left the site at which it was made, or spread into the glass. A level to a charge that stayed includes that rearrangement, which needn't be undone when the carrier returns. Bare: In HSE06 these atoms have left their sites in the clean stack, by up to 2.0 Å: in charge +2 and +1, Al8. The energies and levels of such a charge include that rearrangement. Bare: In HSE06's charge +2 and +1 the stack has rebonded well beyond the defect, and an atom over 5 Å away has moved by over 1 Å. Its energy and levels include that rearrangement. Bare: In HSE06 the far atoms' potential fits the model of charge +2 poorly, so its correction is less sure. With the passivant: In HSE06's charge +1 every held start rebonded, so that the defect left the site at which it was made, or spread into the glass. A level to a charge that stayed includes that rearrangement, which needn't be undone when the carrier returns. With the passivant: In r²SCAN charge 0 lies 0.37 eV lower, by its relaxation alone, once the defect has moved to a site nearby, which isn't counted here. With the passivant: In HSE06 these atoms have left their sites in the clean stack, by up to 2.0 Å: in charge +4 and +3, Al8. The energies and levels of such a charge include that rearrangement. With the passivant: In charge 0 the atoms ended in different forms in HSE06 and r²SCAN, so part of their difference is one of structure. With the passivant: In HSE06's charge +4 and +3 the stack has rebonded well beyond the defect, and an atom over 5 Å away has moved by over 1 Å. Its energy and levels include that rearrangement. With the passivant: In HSE06 the far atoms' potential fits the model of charge +4 and +3 poorly, so its correction is less sure. "}, {"member": "at a depth of 2.1 Å (O98, which was bonded to three Al)", "note": "At mid-gap HSE06 has the charge +2 when bare, and +2 with the passivant. In HSE06's charge +4 the passivant has left the vacancy's neighbours, and bonds only to O94 and O218. That charge's energies and levels are those of the open vacancy with the passivant beside it. Bare: In HSE06 the far atoms' potential fits the model of charge +2 poorly, so its correction is less sure. With the passivant: In HSE06 the far atoms' potential fits the model of charge +4 poorly, so its correction is less sure."}, {"member": "at a depth of 2.6 Å (O194, which was bonded to three Al)", "note": "At mid-gap HSE06 has the charge +2 when bare, and +2 with the passivant. In HSE06's charge +4 the passivant has left the vacancy's neighbours, and bonds only to O72 and O224. That charge's energies and levels are those of the open vacancy with the passivant beside it. In HSE06's charge +3 the passivant has left the vacancy's neighbours, and bonds only to O72 and O224. That charge's energies and levels are those of the open vacancy with the passivant beside it. In HSE06's charge +2 the added atoms are a molecule, H₂, with no bond to the stack. So they don't passivate it, and their binding energy is that molecule's own bond, less the cost of its place there. In HSE06's charge +1 the added atoms are a molecule, H₂, with no bond to the stack. So they don't passivate it, and their binding energy is that molecule's own bond, less the cost of its place there. Bare: In r²SCAN charge +2 lies 0.91 eV lower, by its relaxation alone, once the defect has moved to a site nearby, which isn't counted here. With the passivant: In HSE06 these atoms have left their sites in the clean stack, by up to 1.7 Å: in charge +2, Al13 and O188. The energies and levels of such a charge include that rearrangement. With the passivant: In HSE06's charge +2 the stack has rebonded well beyond the defect, and an atom over 5 Å away has moved by over 1 Å. Its energy and levels include that rearrangement. With the passivant: In HSE06 the far atoms' potential fits the model of charge +4 poorly, so its correction is less sure."}, {"member": "at a depth of 5.2 Å (O175, which was bonded to four Al)", "note": "At mid-gap HSE06 has the charge +2 when bare, and +2 with the passivant. In HSE06's charge +4 the passivant has left the vacancy's neighbours, and bonds only to O191 and O167. That charge's energies and levels are those of the open vacancy with the passivant beside it. In HSE06's charge +3 the passivant has left the vacancy's neighbours, and bonds only to O191, O81 and O167. That charge's energies and levels are those of the open vacancy with the passivant beside it. In HSE06's charge +1 the added atoms are a molecule, H₂, with no bond to the stack. So they don't passivate it, and their binding energy is that molecule's own bond, less the cost of its place there. This site's other passivants may count from the higher form, so their energies needn't compare with these. Bare: In HSE06 these atoms have left their sites in the clean stack, by up to 1.9 Å: in charge +2 and +1, Al16 and O73. The energies and levels of such a charge include that rearrangement. Bare: In charge 0 the atoms ended in different forms in HSE06 and r²SCAN, so part of their difference is one of structure. Bare: In HSE06's charge +2 and +1 the stack has rebonded well beyond the defect, and an atom over 5 Å away has moved by over 1 Å. Its energy and levels include that rearrangement. With the passivant: In HSE06 these atoms have left their sites in the clean stack, by up to 2.0 Å: in charge +4 and +2, Al16 and O73; in charge +3, O73. The energies and levels of such a charge include that rearrangement. With the passivant: In HSE06's charge +4, +3 and +2 the stack has rebonded well beyond the defect, and an atom over 5 Å away has moved by over 1 Å. Its energy and levels include that rearrangement. With the passivant: In HSE06 the far atoms' potential fits the model of charge +4 and +3 poorly, so its correction is less sure.", "HSE06": 0.06, "HISS": 0.07, "r²SCAN": 0.1}]}, {"quantity": "the level +4/+3 with the passivant, in eV over the valence edge of amorphous Al₂O₃", "methods_and_checks": ["Plane-wave PAW DFT, with waves that fade out about a cutoff of 510 eV and end at 561, the one k-point (¼, ¼, ¼) and 0.01 eV of Gaussian smearing. The meta-GGA r²SCAN and the screened hybrid HSE06 each relaxed all the atoms, at a fixed lattice. The learned potential PET-MAD proposed the forms. Each defect is in its lowest held charge, and a group such as OH is whole unless a note says otherwise. A layer's band edges are calculated apart, in the same functional on a k-mesh, and lined up by the potential at its inner atoms. They are the bulk material's, and lack a thin layer's confinement, though a monolayer's are those of the lone sheet. A crystal's have r²SCAN's shift from spin–orbit coupling, which nothing else has, and a glass's lie in the tails of its bands. Against 10 measured activation energies of H₂'s reaction with dangling bonds and of the H's loss, with zero-point terms, HSE06 was 0.35 eV off on average (16% of their size). That missed our marks, but beat predicting no change between like cases. The others' mean misses were: HISS 0.36 eV (17%), r²SCAN 0.39 eV (18%). At the Si and Ge of a channel, its barriers counted from H₂ in the gas were on average 0.33 eV too low (21%), and its energies to free an H atom 0.48 eV too high (18%). Some of the measured barriers count from H₂ dissolved in the oxide, which could move that first error by 0.1 eV (6%) either way. Those are all in Si, SiGe, SiC or SiO₂, and no other material's, passivant's or step's energy was checked. r²SCAN's anharmonic X–H stretches were on average 2.6% from 12 measured ones, some of them on free surfaces. That failed our check, as it did no better between like cases than predicting no change. Against 10 measured levels of dangling bonds at Si and SiC under SiO₂, HSE06 was 0.58 eV off on average (28% of the gap). That failed our check, as it did no better between like cases than predicting no change. On Si its +1/0 levels were on average 0.31 eV too low (28%), and its 0/−1 levels 0.13 eV too high (12%). On SiC those of a C adatom over a second-layer C, which may not be the measured centre, were 2.01 eV too high (62%). Against 46 measured levels of main-group defects in bulk crystals, placed in the middle of such stacks' channels, HSE06 gave a value for 43, and was 0.13 eV off on average (7% of the gap). That missed our marks, but beat predicting no change between like cases. Against 24 measured levels of transition metals placed likewise, HSE06 was 0.18 eV off on average (13% of the gap). That passed our check. Against 9 measured levels in insulators, which are less surely assigned, HSE06 gave a value for 7, and was 0.54 eV off on average (8% of the insulator's calculated gap), mostly too low. That missed our marks, but beat predicting no change between like cases. Against 36 measured valence offsets at insulators, HSE06 was 0.73 eV off on average (36% of their size), mostly too low. That missed our marks, but beat predicting no change between like cases. HSE06's isotropic hyperfine couplings were a median of 22% from 9 measured ones. That missed our marks, but beat predicting no change between like cases."], "members": [{"member": "at a depth of 1.2 Å (O118, which was bonded to three Al)", "note": "In HSE06 these two charges are never the lowest together. In HSE06's charge +4 the passivant has left the vacancy's neighbours, and bonds only to O77 and O194. That charge's energies and levels are those of the open vacancy with the passivant beside it. In HSE06's charge +3 the passivant has left the vacancy's neighbours, and bonds only to O77 and O194. That charge's energies and levels are those of the open vacancy with the passivant beside it. This site's other passivants may count from the higher form, so their energies needn't compare with these. Bare: In HSE06's charge −1 and −2 every held start rebonded, so that the defect left the site at which it was made, or spread into the glass. A level to a charge that stayed includes that rearrangement, which needn't be undone when the carrier returns. Bare: In HSE06 these atoms have left their sites in the clean stack, by up to 2.0 Å: in charge +2 and +1, Al8. The energies and levels of such a charge include that rearrangement. Bare: In HSE06's charge +2 and +1 the stack has rebonded well beyond the defect, and an atom over 5 Å away has moved by over 1 Å. Its energy and levels include that rearrangement. Bare: In HSE06 the far atoms' potential fits the model of charge +2 poorly, so its correction is less sure. With the passivant: In HSE06's charge +1 every held start rebonded, so that the defect left the site at which it was made, or spread into the glass. A level to a charge that stayed includes that rearrangement, which needn't be undone when the carrier returns. With the passivant: In r²SCAN charge 0 lies 0.37 eV lower, by its relaxation alone, once the defect has moved to a site nearby, which isn't counted here. With the passivant: In HSE06 these atoms have left their sites in the clean stack, by up to 2.0 Å: in charge +4 and +3, Al8. The energies and levels of such a charge include that rearrangement. With the passivant: In charge 0 the atoms ended in different forms in HSE06 and r²SCAN, so part of their difference is one of structure. With the passivant: In HSE06's charge +4 and +3 the stack has rebonded well beyond the defect, and an atom over 5 Å away has moved by over 1 Å. Its energy and levels include that rearrangement. With the passivant: In HSE06 the far atoms' potential fits the model of charge +4 and +3 poorly, so its correction is less sure. ", "HSE06": 3.4, "HISS": 4.14, "TASK": 3.0, "r²SCAN": 2.42}, {"member": "at a depth of 2.6 Å (O194, which was bonded to three Al)", "note": "In HSE06 these two charges are never the lowest together. In HSE06's charge +4 the passivant has left the vacancy's neighbours, and bonds only to O72 and O224. That charge's energies and levels are those of the open vacancy with the passivant beside it. In HSE06's charge +3 the passivant has left the vacancy's neighbours, and bonds only to O72 and O224. That charge's energies and levels are those of the open vacancy with the passivant beside it. In HSE06's charge +2 the added atoms are a molecule, H₂, with no bond to the stack. So they don't passivate it, and their binding energy is that molecule's own bond, less the cost of its place there. In HSE06's charge +1 the added atoms are a molecule, H₂, with no bond to the stack. So they don't passivate it, and their binding energy is that molecule's own bond, less the cost of its place there. Bare: In r²SCAN charge +2 lies 0.91 eV lower, by its relaxation alone, once the defect has moved to a site nearby, which isn't counted here. With the passivant: In HSE06 these atoms have left their sites in the clean stack, by up to 1.7 Å: in charge +2, Al13 and O188. The energies and levels of such a charge include that rearrangement. With the passivant: In HSE06's charge +2 the stack has rebonded well beyond the defect, and an atom over 5 Å away has moved by over 1 Å. Its energy and levels include that rearrangement. With the passivant: In HSE06 the far atoms' potential fits the model of charge +4 poorly, so its correction is less sure.", "HSE06": 3.41, "TASK": 2.86, "r²SCAN": 2.45}, {"member": "at a depth of 5.2 Å (O175, which was bonded to four Al)", "note": "In HSE06 these two charges are never the lowest together. In HSE06's charge +4 the passivant has left the vacancy's neighbours, and bonds only to O191 and O167. That charge's energies and levels are those of the open vacancy with the passivant beside it. In HSE06's charge +3 the passivant has left the vacancy's neighbours, and bonds only to O191, O81 and O167. That charge's energies and levels are those of the open vacancy with the passivant beside it. In HSE06's charge +1 the added atoms are a molecule, H₂, with no bond to the stack. So they don't passivate it, and their binding energy is that molecule's own bond, less the cost of its place there. This site's other passivants may count from the higher form, so their energies needn't compare with these. Bare: In HSE06 these atoms have left their sites in the clean stack, by up to 1.9 Å: in charge +2 and +1, Al16 and O73. The energies and levels of such a charge include that rearrangement. Bare: In charge 0 the atoms ended in different forms in HSE06 and r²SCAN, so part of their difference is one of structure. Bare: In HSE06's charge +2 and +1 the stack has rebonded well beyond the defect, and an atom over 5 Å away has moved by over 1 Å. Its energy and levels include that rearrangement. With the passivant: In HSE06 these atoms have left their sites in the clean stack, by up to 2.0 Å: in charge +4 and +2, Al16 and O73; in charge +3, O73. The energies and levels of such a charge include that rearrangement. With the passivant: In HSE06's charge +4, +3 and +2 the stack has rebonded well beyond the defect, and an atom over 5 Å away has moved by over 1 Å. Its energy and levels include that rearrangement. With the passivant: In HSE06 the far atoms' potential fits the model of charge +4 and +3 poorly, so its correction is less sure.", "HSE06": 3.79, "HISS": 4.54, "TASK": 3.27, "r²SCAN": 2.76}]}, {"quantity": "the level +4/+2 with the passivant, in eV over the valence edge of amorphous Al₂O₃", "methods_and_checks": ["Plane-wave PAW DFT, with waves that fade out about a cutoff of 510 eV and end at 561, the one k-point (¼, ¼, ¼) and 0.01 eV of Gaussian smearing. The meta-GGA r²SCAN and the screened hybrid HSE06 each relaxed all the atoms, at a fixed lattice. The learned potential PET-MAD proposed the forms. Each defect is in its lowest held charge, and a group such as OH is whole unless a note says otherwise. A layer's band edges are calculated apart, in the same functional on a k-mesh, and lined up by the potential at its inner atoms. They are the bulk material's, and lack a thin layer's confinement, though a monolayer's are those of the lone sheet. A crystal's have r²SCAN's shift from spin–orbit coupling, which nothing else has, and a glass's lie in the tails of its bands. Against 10 measured activation energies of H₂'s reaction with dangling bonds and of the H's loss, with zero-point terms, HSE06 was 0.35 eV off on average (16% of their size). That missed our marks, but beat predicting no change between like cases. The others' mean misses were: HISS 0.36 eV (17%), r²SCAN 0.39 eV (18%). At the Si and Ge of a channel, its barriers counted from H₂ in the gas were on average 0.33 eV too low (21%), and its energies to free an H atom 0.48 eV too high (18%). Some of the measured barriers count from H₂ dissolved in the oxide, which could move that first error by 0.1 eV (6%) either way. Those are all in Si, SiGe, SiC or SiO₂, and no other material's, passivant's or step's energy was checked. r²SCAN's anharmonic X–H stretches were on average 2.6% from 12 measured ones, some of them on free surfaces. That failed our check, as it did no better between like cases than predicting no change. Against 10 measured levels of dangling bonds at Si and SiC under SiO₂, HSE06 was 0.58 eV off on average (28% of the gap). That failed our check, as it did no better between like cases than predicting no change. On Si its +1/0 levels were on average 0.31 eV too low (28%), and its 0/−1 levels 0.13 eV too high (12%). On SiC those of a C adatom over a second-layer C, which may not be the measured centre, were 2.01 eV too high (62%). Against 46 measured levels of main-group defects in bulk crystals, placed in the middle of such stacks' channels, HSE06 gave a value for 43, and was 0.13 eV off on average (7% of the gap). That missed our marks, but beat predicting no change between like cases. Against 24 measured levels of transition metals placed likewise, HSE06 was 0.18 eV off on average (13% of the gap). That passed our check. Against 9 measured levels in insulators, which are less surely assigned, HSE06 gave a value for 7, and was 0.54 eV off on average (8% of the insulator's calculated gap), mostly too low. That missed our marks, but beat predicting no change between like cases. Against 36 measured valence offsets at insulators, HSE06 was 0.73 eV off on average (36% of their size), mostly too low. That missed our marks, but beat predicting no change between like cases. HSE06's isotropic hyperfine couplings were a median of 22% from 9 measured ones. That missed our marks, but beat predicting no change between like cases."], "members": [{"member": "at a depth of 1.2 Å (O118, which was bonded to three Al)", "note": "In HSE06's charge +4 the passivant has left the vacancy's neighbours, and bonds only to O77 and O194. That charge's energies and levels are those of the open vacancy with the passivant beside it. In HSE06's charge +3 the passivant has left the vacancy's neighbours, and bonds only to O77 and O194. That charge's energies and levels are those of the open vacancy with the passivant beside it. This site's other passivants may count from the higher form, so their energies needn't compare with these. Bare: In HSE06's charge −1 and −2 every held start rebonded, so that the defect left the site at which it was made, or spread into the glass. A level to a charge that stayed includes that rearrangement, which needn't be undone when the carrier returns. Bare: In HSE06 these atoms have left their sites in the clean stack, by up to 2.0 Å: in charge +2 and +1, Al8. The energies and levels of such a charge include that rearrangement. Bare: In HSE06's charge +2 and +1 the stack has rebonded well beyond the defect, and an atom over 5 Å away has moved by over 1 Å. Its energy and levels include that rearrangement. Bare: In HSE06 the far atoms' potential fits the model of charge +2 poorly, so its correction is less sure. With the passivant: In HSE06's charge +1 every held start rebonded, so that the defect left the site at which it was made, or spread into the glass. A level to a charge that stayed includes that rearrangement, which needn't be undone when the carrier returns. With the passivant: In r²SCAN charge 0 lies 0.37 eV lower, by its relaxation alone, once the defect has moved to a site nearby, which isn't counted here. With the passivant: In HSE06 these atoms have left their sites in the clean stack, by up to 2.0 Å: in charge +4 and +3, Al8. The energies and levels of such a charge include that rearrangement. With the passivant: In charge 0 the atoms ended in different forms in HSE06 and r²SCAN, so part of their difference is one of structure. With the passivant: In HSE06's charge +4 and +3 the stack has rebonded well beyond the defect, and an atom over 5 Å away has moved by over 1 Å. Its energy and levels include that rearrangement. With the passivant: In HSE06 the far atoms' potential fits the model of charge +4 and +3 poorly, so its correction is less sure. ", "HSE06": 2.47, "HISS": 3.0, "TASK": 2.14, "r²SCAN": 1.6}, {"member": "at a depth of 2.1 Å (O98, which was bonded to three Al)", "note": "In HSE06's charge +4 the passivant has left the vacancy's neighbours, and bonds only to O94 and O218. That charge's energies and levels are those of the open vacancy with the passivant beside it. Bare: In HSE06 the far atoms' potential fits the model of charge +2 poorly, so its correction is less sure. With the passivant: In HSE06 the far atoms' potential fits the model of charge +4 poorly, so its correction is less sure.", "HSE06": 2.12, "HISS": 2.78, "TASK": 1.09, "r²SCAN": 1.2}, {"member": "at a depth of 2.6 Å (O194, which was bonded to three Al)", "note": "In HSE06's charge +4 the passivant has left the vacancy's neighbours, and bonds only to O72 and O224. That charge's energies and levels are those of the open vacancy with the passivant beside it. In HSE06's charge +3 the passivant has left the vacancy's neighbours, and bonds only to O72 and O224. That charge's energies and levels are those of the open vacancy with the passivant beside it. In HSE06's charge +2 the added atoms are a molecule, H₂, with no bond to the stack. So they don't passivate it, and their binding energy is that molecule's own bond, less the cost of its place there. In HSE06's charge +1 the added atoms are a molecule, H₂, with no bond to the stack. So they don't passivate it, and their binding energy is that molecule's own bond, less the cost of its place there. Bare: In r²SCAN charge +2 lies 0.91 eV lower, by its relaxation alone, once the defect has moved to a site nearby, which isn't counted here. With the passivant: In HSE06 these atoms have left their sites in the clean stack, by up to 1.7 Å: in charge +2, Al13 and O188. The energies and levels of such a charge include that rearrangement. With the passivant: In HSE06's charge +2 the stack has rebonded well beyond the defect, and an atom over 5 Å away has moved by over 1 Å. Its energy and levels include that rearrangement. With the passivant: In HSE06 the far atoms' potential fits the model of charge +4 poorly, so its correction is less sure.", "HSE06": 1.77, "HISS": 2.48, "TASK": 0.75, "r²SCAN": 0.8}, {"member": "at a depth of 5.2 Å (O175, which was bonded to four Al)", "note": "In HSE06's charge +4 the passivant has left the vacancy's neighbours, and bonds only to O191 and O167. That charge's energies and levels are those of the open vacancy with the passivant beside it. In HSE06's charge +3 the passivant has left the vacancy's neighbours, and bonds only to O191, O81 and O167. That charge's energies and levels are those of the open vacancy with the passivant beside it. In HSE06's charge +1 the added atoms are a molecule, H₂, with no bond to the stack. So they don't passivate it, and their binding energy is that molecule's own bond, less the cost of its place there. This site's other passivants may count from the higher form, so their energies needn't compare with these. Bare: In HSE06 these atoms have left their sites in the clean stack, by up to 1.9 Å: in charge +2 and +1, Al16 and O73. The energies and levels of such a charge include that rearrangement. Bare: In charge 0 the atoms ended in different forms in HSE06 and r²SCAN, so part of their difference is one of structure. Bare: In HSE06's charge +2 and +1 the stack has rebonded well beyond the defect, and an atom over 5 Å away has moved by over 1 Å. Its energy and levels include that rearrangement. With the passivant: In HSE06 these atoms have left their sites in the clean stack, by up to 2.0 Å: in charge +4 and +2, Al16 and O73; in charge +3, O73. The energies and levels of such a charge include that rearrangement. With the passivant: In HSE06's charge +4, +3 and +2 the stack has rebonded well beyond the defect, and an atom over 5 Å away has moved by over 1 Å. Its energy and levels include that rearrangement. With the passivant: In HSE06 the far atoms' potential fits the model of charge +4 and +3 poorly, so its correction is less sure.", "HSE06": 1.99, "HISS": 2.57, "TASK": 1.4, "r²SCAN": 1.04}], "agreement": {"margin": 0.05, "HISS against HSE06": {"on_each_member's_sign": {"agree": 4, "disagree": 0}, "on_each_pair's_order": {"agree": 6, "disagree": 0}, "mean_difference": 0.62, "mean_absolute_difference_as_percent_of_the_mean_size": 29.7, "mean_absolute_difference_in_changes_between_members_as_percent_of_their_mean_size": 27.8}, "TASK against HSE06": {"on_each_member's_sign": {"agree": 4, "disagree": 0}, "on_each_pair's_order": {"agree": 5, "disagree": 1}, "mean_difference": -0.743, "mean_absolute_difference_as_percent_of_the_mean_size": 35.6, "mean_absolute_difference_in_changes_between_members_as_percent_of_their_mean_size": 113.5}, "r²SCAN against HSE06": {"on_each_member's_sign": {"agree": 4, "disagree": 0}, "on_each_pair's_order": {"agree": 6, "disagree": 0}, "mean_difference": -0.927, "mean_absolute_difference_as_percent_of_the_mean_size": 44.4, "mean_absolute_difference_in_changes_between_members_as_percent_of_their_mean_size": 14.8}}}, {"quantity": "the level +3/+2 with the passivant, in eV over the valence edge of amorphous Al₂O₃", "methods_and_checks": ["Plane-wave PAW DFT, with waves that fade out about a cutoff of 510 eV and end at 561, the one k-point (¼, ¼, ¼) and 0.01 eV of Gaussian smearing. The meta-GGA r²SCAN and the screened hybrid HSE06 each relaxed all the atoms, at a fixed lattice. The learned potential PET-MAD proposed the forms. Each defect is in its lowest held charge, and a group such as OH is whole unless a note says otherwise. A layer's band edges are calculated apart, in the same functional on a k-mesh, and lined up by the potential at its inner atoms. They are the bulk material's, and lack a thin layer's confinement, though a monolayer's are those of the lone sheet. A crystal's have r²SCAN's shift from spin–orbit coupling, which nothing else has, and a glass's lie in the tails of its bands. Against 10 measured activation energies of H₂'s reaction with dangling bonds and of the H's loss, with zero-point terms, HSE06 was 0.35 eV off on average (16% of their size). That missed our marks, but beat predicting no change between like cases. The others' mean misses were: HISS 0.36 eV (17%), r²SCAN 0.39 eV (18%). At the Si and Ge of a channel, its barriers counted from H₂ in the gas were on average 0.33 eV too low (21%), and its energies to free an H atom 0.48 eV too high (18%). Some of the measured barriers count from H₂ dissolved in the oxide, which could move that first error by 0.1 eV (6%) either way. Those are all in Si, SiGe, SiC or SiO₂, and no other material's, passivant's or step's energy was checked. r²SCAN's anharmonic X–H stretches were on average 2.6% from 12 measured ones, some of them on free surfaces. That failed our check, as it did no better between like cases than predicting no change. Against 10 measured levels of dangling bonds at Si and SiC under SiO₂, HSE06 was 0.58 eV off on average (28% of the gap). That failed our check, as it did no better between like cases than predicting no change. On Si its +1/0 levels were on average 0.31 eV too low (28%), and its 0/−1 levels 0.13 eV too high (12%). On SiC those of a C adatom over a second-layer C, which may not be the measured centre, were 2.01 eV too high (62%). Against 46 measured levels of main-group defects in bulk crystals, placed in the middle of such stacks' channels, HSE06 gave a value for 43, and was 0.13 eV off on average (7% of the gap). That missed our marks, but beat predicting no change between like cases. Against 24 measured levels of transition metals placed likewise, HSE06 was 0.18 eV off on average (13% of the gap). That passed our check. Against 9 measured levels in insulators, which are less surely assigned, HSE06 gave a value for 7, and was 0.54 eV off on average (8% of the insulator's calculated gap), mostly too low. That missed our marks, but beat predicting no change between like cases. Against 36 measured valence offsets at insulators, HSE06 was 0.73 eV off on average (36% of their size), mostly too low. That missed our marks, but beat predicting no change between like cases. HSE06's isotropic hyperfine couplings were a median of 22% from 9 measured ones. That missed our marks, but beat predicting no change between like cases."], "members": [{"member": "at a depth of 1.2 Å (O118, which was bonded to three Al)", "note": "In HSE06 these two charges are never the lowest together. In HSE06's charge +4 the passivant has left the vacancy's neighbours, and bonds only to O77 and O194. That charge's energies and levels are those of the open vacancy with the passivant beside it. In HSE06's charge +3 the passivant has left the vacancy's neighbours, and bonds only to O77 and O194. That charge's energies and levels are those of the open vacancy with the passivant beside it. This site's other passivants may count from the higher form, so their energies needn't compare with these. Bare: In HSE06's charge −1 and −2 every held start rebonded, so that the defect left the site at which it was made, or spread into the glass. A level to a charge that stayed includes that rearrangement, which needn't be undone when the carrier returns. Bare: In HSE06 these atoms have left their sites in the clean stack, by up to 2.0 Å: in charge +2 and +1, Al8. The energies and levels of such a charge include that rearrangement. Bare: In HSE06's charge +2 and +1 the stack has rebonded well beyond the defect, and an atom over 5 Å away has moved by over 1 Å. Its energy and levels include that rearrangement. Bare: In HSE06 the far atoms' potential fits the model of charge +2 poorly, so its correction is less sure. With the passivant: In HSE06's charge +1 every held start rebonded, so that the defect left the site at which it was made, or spread into the glass. A level to a charge that stayed includes that rearrangement, which needn't be undone when the carrier returns. With the passivant: In r²SCAN charge 0 lies 0.37 eV lower, by its relaxation alone, once the defect has moved to a site nearby, which isn't counted here. With the passivant: In HSE06 these atoms have left their sites in the clean stack, by up to 2.0 Å: in charge +4 and +3, Al8. The energies and levels of such a charge include that rearrangement. With the passivant: In charge 0 the atoms ended in different forms in HSE06 and r²SCAN, so part of their difference is one of structure. With the passivant: In HSE06's charge +4 and +3 the stack has rebonded well beyond the defect, and an atom over 5 Å away has moved by over 1 Å. Its energy and levels include that rearrangement. With the passivant: In HSE06 the far atoms' potential fits the model of charge +4 and +3 poorly, so its correction is less sure. ", "HSE06": 1.55, "HISS": 1.85, "TASK": 1.28, "r²SCAN": 0.78}, {"member": "at a depth of 2.6 Å (O194, which was bonded to three Al)", "note": "In HSE06 these two charges are never the lowest together. In HSE06's charge +4 the passivant has left the vacancy's neighbours, and bonds only to O72 and O224. That charge's energies and levels are those of the open vacancy with the passivant beside it. In HSE06's charge +3 the passivant has left the vacancy's neighbours, and bonds only to O72 and O224. That charge's energies and levels are those of the open vacancy with the passivant beside it. In HSE06's charge +2 the added atoms are a molecule, H₂, with no bond to the stack. So they don't passivate it, and their binding energy is that molecule's own bond, less the cost of its place there. In HSE06's charge +1 the added atoms are a molecule, H₂, with no bond to the stack. So they don't passivate it, and their binding energy is that molecule's own bond, less the cost of its place there. Bare: In r²SCAN charge +2 lies 0.91 eV lower, by its relaxation alone, once the defect has moved to a site nearby, which isn't counted here. With the passivant: In HSE06 these atoms have left their sites in the clean stack, by up to 1.7 Å: in charge +2, Al13 and O188. The energies and levels of such a charge include that rearrangement. With the passivant: In HSE06's charge +2 the stack has rebonded well beyond the defect, and an atom over 5 Å away has moved by over 1 Å. Its energy and levels include that rearrangement. With the passivant: In HSE06 the far atoms' potential fits the model of charge +4 poorly, so its correction is less sure.", "HSE06": 0.13, "HISS": 0.73, "TASK": -1.37, "r²SCAN": -0.85}, {"member": "at a depth of 5.2 Å (O175, which was bonded to four Al)", "note": "In HSE06 these two charges are never the lowest together. In HSE06's charge +4 the passivant has left the vacancy's neighbours, and bonds only to O191 and O167. That charge's energies and levels are those of the open vacancy with the passivant beside it. In HSE06's charge +3 the passivant has left the vacancy's neighbours, and bonds only to O191, O81 and O167. That charge's energies and levels are those of the open vacancy with the passivant beside it. In HSE06's charge +1 the added atoms are a molecule, H₂, with no bond to the stack. So they don't passivate it, and their binding energy is that molecule's own bond, less the cost of its place there. This site's other passivants may count from the higher form, so their energies needn't compare with these. Bare: In HSE06 these atoms have left their sites in the clean stack, by up to 1.9 Å: in charge +2 and +1, Al16 and O73. The energies and levels of such a charge include that rearrangement. Bare: In charge 0 the atoms ended in different forms in HSE06 and r²SCAN, so part of their difference is one of structure. Bare: In HSE06's charge +2 and +1 the stack has rebonded well beyond the defect, and an atom over 5 Å away has moved by over 1 Å. Its energy and levels include that rearrangement. With the passivant: In HSE06 these atoms have left their sites in the clean stack, by up to 2.0 Å: in charge +4 and +2, Al16 and O73; in charge +3, O73. The energies and levels of such a charge include that rearrangement. With the passivant: In HSE06's charge +4, +3 and +2 the stack has rebonded well beyond the defect, and an atom over 5 Å away has moved by over 1 Å. Its energy and levels include that rearrangement. With the passivant: In HSE06 the far atoms' potential fits the model of charge +4 and +3 poorly, so its correction is less sure.", "HSE06": 0.2, "HISS": 0.59, "TASK": -0.47, "r²SCAN": -0.67}], "agreement": {"margin": 0.05, "HISS against HSE06": {"on_each_member's_sign": {"agree": 3, "disagree": 0}, "on_each_pair's_order": {"agree": 2, "disagree": 1}, "mean_difference": 0.43, "mean_absolute_difference_as_percent_of_the_mean_size": 68.6, "mean_absolute_difference_in_changes_between_members_as_percent_of_their_mean_size": 21.1}, "TASK against HSE06": {"on_each_member's_sign": {"agree": 1, "disagree": 2}, "on_each_pair's_order": {"agree": 3, "disagree": 0}, "mean_difference": -0.813, "mean_absolute_difference_as_percent_of_the_mean_size": 129.8, "mean_absolute_difference_in_changes_between_members_as_percent_of_their_mean_size": 86.6}, "r²SCAN against HSE06": {"on_each_member's_sign": {"agree": 1, "disagree": 2}, "on_each_pair's_order": {"agree": 3, "disagree": 0}, "mean_difference": -0.873, "mean_absolute_difference_as_percent_of_the_mean_size": 139.4, "mean_absolute_difference_in_changes_between_members_as_percent_of_their_mean_size": 14.8}}}, {"quantity": "the level +2/+1 with the passivant, in eV over the valence edge of amorphous Al₂O₃", "methods_and_checks": ["Plane-wave PAW DFT, with waves that fade out about a cutoff of 510 eV and end at 561, the one k-point (¼, ¼, ¼) and 0.01 eV of Gaussian smearing. The meta-GGA r²SCAN and the screened hybrid HSE06 each relaxed all the atoms, at a fixed lattice. The learned potential PET-MAD proposed the forms. Each defect is in its lowest held charge, and a group such as OH is whole unless a note says otherwise. A layer's band edges are calculated apart, in the same functional on a k-mesh, and lined up by the potential at its inner atoms. They are the bulk material's, and lack a thin layer's confinement, though a monolayer's are those of the lone sheet. A crystal's have r²SCAN's shift from spin–orbit coupling, which nothing else has, and a glass's lie in the tails of its bands. Against 10 measured activation energies of H₂'s reaction with dangling bonds and of the H's loss, with zero-point terms, HSE06 was 0.35 eV off on average (16% of their size). That missed our marks, but beat predicting no change between like cases. The others' mean misses were: HISS 0.36 eV (17%), r²SCAN 0.39 eV (18%). At the Si and Ge of a channel, its barriers counted from H₂ in the gas were on average 0.33 eV too low (21%), and its energies to free an H atom 0.48 eV too high (18%). Some of the measured barriers count from H₂ dissolved in the oxide, which could move that first error by 0.1 eV (6%) either way. Those are all in Si, SiGe, SiC or SiO₂, and no other material's, passivant's or step's energy was checked. r²SCAN's anharmonic X–H stretches were on average 2.6% from 12 measured ones, some of them on free surfaces. That failed our check, as it did no better between like cases than predicting no change. Against 10 measured levels of dangling bonds at Si and SiC under SiO₂, HSE06 was 0.58 eV off on average (28% of the gap). That failed our check, as it did no better between like cases than predicting no change. On Si its +1/0 levels were on average 0.31 eV too low (28%), and its 0/−1 levels 0.13 eV too high (12%). On SiC those of a C adatom over a second-layer C, which may not be the measured centre, were 2.01 eV too high (62%). Against 46 measured levels of main-group defects in bulk crystals, placed in the middle of such stacks' channels, HSE06 gave a value for 43, and was 0.13 eV off on average (7% of the gap). That missed our marks, but beat predicting no change between like cases. Against 24 measured levels of transition metals placed likewise, HSE06 was 0.18 eV off on average (13% of the gap). That passed our check. Against 9 measured levels in insulators, which are less surely assigned, HSE06 gave a value for 7, and was 0.54 eV off on average (8% of the insulator's calculated gap), mostly too low. That missed our marks, but beat predicting no change between like cases. Against 36 measured valence offsets at insulators, HSE06 was 0.73 eV off on average (36% of their size), mostly too low. That missed our marks, but beat predicting no change between like cases. HSE06's isotropic hyperfine couplings were a median of 22% from 9 measured ones. That missed our marks, but beat predicting no change between like cases."], "members": [{"member": "at a depth of 1.2 Å (O118, which was bonded to three Al)", "note": "In HSE06 these two charges are never the lowest together. In HSE06's charge +4 the passivant has left the vacancy's neighbours, and bonds only to O77 and O194. That charge's energies and levels are those of the open vacancy with the passivant beside it. In HSE06's charge +3 the passivant has left the vacancy's neighbours, and bonds only to O77 and O194. That charge's energies and levels are those of the open vacancy with the passivant beside it. This site's other passivants may count from the higher form, so their energies needn't compare with these. Bare: In HSE06's charge −1 and −2 every held start rebonded, so that the defect left the site at which it was made, or spread into the glass. A level to a charge that stayed includes that rearrangement, which needn't be undone when the carrier returns. Bare: In HSE06 these atoms have left their sites in the clean stack, by up to 2.0 Å: in charge +2 and +1, Al8. The energies and levels of such a charge include that rearrangement. Bare: In HSE06's charge +2 and +1 the stack has rebonded well beyond the defect, and an atom over 5 Å away has moved by over 1 Å. Its energy and levels include that rearrangement. Bare: In HSE06 the far atoms' potential fits the model of charge +2 poorly, so its correction is less sure. With the passivant: In HSE06's charge +1 every held start rebonded, so that the defect left the site at which it was made, or spread into the glass. A level to a charge that stayed includes that rearrangement, which needn't be undone when the carrier returns. With the passivant: In r²SCAN charge 0 lies 0.37 eV lower, by its relaxation alone, once the defect has moved to a site nearby, which isn't counted here. With the passivant: In HSE06 these atoms have left their sites in the clean stack, by up to 2.0 Å: in charge +4 and +3, Al8. The energies and levels of such a charge include that rearrangement. With the passivant: In charge 0 the atoms ended in different forms in HSE06 and r²SCAN, so part of their difference is one of structure. With the passivant: In HSE06's charge +4 and +3 the stack has rebonded well beyond the defect, and an atom over 5 Å away has moved by over 1 Å. Its energy and levels include that rearrangement. With the passivant: In HSE06 the far atoms' potential fits the model of charge +4 and +3 poorly, so its correction is less sure. ", "HSE06": 4.87, "HISS": 5.79, "TASK": 3.08, "r²SCAN": 3.65}, {"member": "at a depth of 2.1 Å (O98, which was bonded to three Al)", "note": "In HSE06 these two charges are never the lowest together. In HSE06's charge +4 the passivant has left the vacancy's neighbours, and bonds only to O94 and O218. That charge's energies and levels are those of the open vacancy with the passivant beside it. Bare: In HSE06 the far atoms' potential fits the model of charge +2 poorly, so its correction is less sure. With the passivant: In HSE06 the far atoms' potential fits the model of charge +4 poorly, so its correction is less sure."}, {"member": "at a depth of 2.6 Å (O194, which was bonded to three Al)", "note": "In HSE06 these two charges are never the lowest together. In HSE06's charge +4 the passivant has left the vacancy's neighbours, and bonds only to O72 and O224. That charge's energies and levels are those of the open vacancy with the passivant beside it. In HSE06's charge +3 the passivant has left the vacancy's neighbours, and bonds only to O72 and O224. That charge's energies and levels are those of the open vacancy with the passivant beside it. In HSE06's charge +2 the added atoms are a molecule, H₂, with no bond to the stack. So they don't passivate it, and their binding energy is that molecule's own bond, less the cost of its place there. In HSE06's charge +1 the added atoms are a molecule, H₂, with no bond to the stack. So they don't passivate it, and their binding energy is that molecule's own bond, less the cost of its place there. Bare: In r²SCAN charge +2 lies 0.91 eV lower, by its relaxation alone, once the defect has moved to a site nearby, which isn't counted here. With the passivant: In HSE06 these atoms have left their sites in the clean stack, by up to 1.7 Å: in charge +2, Al13 and O188. The energies and levels of such a charge include that rearrangement. With the passivant: In HSE06's charge +2 the stack has rebonded well beyond the defect, and an atom over 5 Å away has moved by over 1 Å. Its energy and levels include that rearrangement. With the passivant: In HSE06 the far atoms' potential fits the model of charge +4 poorly, so its correction is less sure.", "HSE06": 4.66, "HISS": 5.24, "TASK": 4.34, "r²SCAN": 3.71}, {"member": "at a depth of 5.2 Å (O175, which was bonded to four Al)", "note": "In HSE06 these two charges are never the lowest together. In HSE06's charge +4 the passivant has left the vacancy's neighbours, and bonds only to O191 and O167. That charge's energies and levels are those of the open vacancy with the passivant beside it. In HSE06's charge +3 the passivant has left the vacancy's neighbours, and bonds only to O191, O81 and O167. That charge's energies and levels are those of the open vacancy with the passivant beside it. In HSE06's charge +1 the added atoms are a molecule, H₂, with no bond to the stack. So they don't passivate it, and their binding energy is that molecule's own bond, less the cost of its place there. This site's other passivants may count from the higher form, so their energies needn't compare with these. Bare: In HSE06 these atoms have left their sites in the clean stack, by up to 1.9 Å: in charge +2 and +1, Al16 and O73. The energies and levels of such a charge include that rearrangement. Bare: In charge 0 the atoms ended in different forms in HSE06 and r²SCAN, so part of their difference is one of structure. Bare: In HSE06's charge +2 and +1 the stack has rebonded well beyond the defect, and an atom over 5 Å away has moved by over 1 Å. Its energy and levels include that rearrangement. With the passivant: In HSE06 these atoms have left their sites in the clean stack, by up to 2.0 Å: in charge +4 and +2, Al16 and O73; in charge +3, O73. The energies and levels of such a charge include that rearrangement. With the passivant: In HSE06's charge +4, +3 and +2 the stack has rebonded well beyond the defect, and an atom over 5 Å away has moved by over 1 Å. Its energy and levels include that rearrangement. With the passivant: In HSE06 the far atoms' potential fits the model of charge +4 and +3 poorly, so its correction is less sure.", "HSE06": 6.63, "HISS": 7.28, "TASK": 6.14, "r²SCAN": 5.59}]}, {"quantity": "the level +2/0 with the passivant, in eV over the valence edge of amorphous Al₂O₃", "methods_and_checks": ["Plane-wave PAW DFT, with waves that fade out about a cutoff of 510 eV and end at 561, the one k-point (¼, ¼, ¼) and 0.01 eV of Gaussian smearing. The meta-GGA r²SCAN and the screened hybrid HSE06 each relaxed all the atoms, at a fixed lattice. The learned potential PET-MAD proposed the forms. Each defect is in its lowest held charge, and a group such as OH is whole unless a note says otherwise. A layer's band edges are calculated apart, in the same functional on a k-mesh, and lined up by the potential at its inner atoms. They are the bulk material's, and lack a thin layer's confinement, though a monolayer's are those of the lone sheet. A crystal's have r²SCAN's shift from spin–orbit coupling, which nothing else has, and a glass's lie in the tails of its bands. Against 10 measured activation energies of H₂'s reaction with dangling bonds and of the H's loss, with zero-point terms, HSE06 was 0.35 eV off on average (16% of their size). That missed our marks, but beat predicting no change between like cases. The others' mean misses were: HISS 0.36 eV (17%), r²SCAN 0.39 eV (18%). At the Si and Ge of a channel, its barriers counted from H₂ in the gas were on average 0.33 eV too low (21%), and its energies to free an H atom 0.48 eV too high (18%). Some of the measured barriers count from H₂ dissolved in the oxide, which could move that first error by 0.1 eV (6%) either way. Those are all in Si, SiGe, SiC or SiO₂, and no other material's, passivant's or step's energy was checked. r²SCAN's anharmonic X–H stretches were on average 2.6% from 12 measured ones, some of them on free surfaces. That failed our check, as it did no better between like cases than predicting no change. Against 10 measured levels of dangling bonds at Si and SiC under SiO₂, HSE06 was 0.58 eV off on average (28% of the gap). That failed our check, as it did no better between like cases than predicting no change. On Si its +1/0 levels were on average 0.31 eV too low (28%), and its 0/−1 levels 0.13 eV too high (12%). On SiC those of a C adatom over a second-layer C, which may not be the measured centre, were 2.01 eV too high (62%). Against 46 measured levels of main-group defects in bulk crystals, placed in the middle of such stacks' channels, HSE06 gave a value for 43, and was 0.13 eV off on average (7% of the gap). That missed our marks, but beat predicting no change between like cases. Against 24 measured levels of transition metals placed likewise, HSE06 was 0.18 eV off on average (13% of the gap). That passed our check. Against 9 measured levels in insulators, which are less surely assigned, HSE06 gave a value for 7, and was 0.54 eV off on average (8% of the insulator's calculated gap), mostly too low. That missed our marks, but beat predicting no change between like cases. Against 36 measured valence offsets at insulators, HSE06 was 0.73 eV off on average (36% of their size), mostly too low. That missed our marks, but beat predicting no change between like cases. HSE06's isotropic hyperfine couplings were a median of 22% from 9 measured ones. That missed our marks, but beat predicting no change between like cases."], "members": [{"member": "at a depth of 1.2 Å (O118, which was bonded to three Al)", "note": "In HSE06's charge +4 the passivant has left the vacancy's neighbours, and bonds only to O77 and O194. That charge's energies and levels are those of the open vacancy with the passivant beside it. In HSE06's charge +3 the passivant has left the vacancy's neighbours, and bonds only to O77 and O194. That charge's energies and levels are those of the open vacancy with the passivant beside it. This site's other passivants may count from the higher form, so their energies needn't compare with these. Bare: In HSE06's charge −1 and −2 every held start rebonded, so that the defect left the site at which it was made, or spread into the glass. A level to a charge that stayed includes that rearrangement, which needn't be undone when the carrier returns. Bare: In HSE06 these atoms have left their sites in the clean stack, by up to 2.0 Å: in charge +2 and +1, Al8. The energies and levels of such a charge include that rearrangement. Bare: In HSE06's charge +2 and +1 the stack has rebonded well beyond the defect, and an atom over 5 Å away has moved by over 1 Å. Its energy and levels include that rearrangement. Bare: In HSE06 the far atoms' potential fits the model of charge +2 poorly, so its correction is less sure. With the passivant: In HSE06's charge +1 every held start rebonded, so that the defect left the site at which it was made, or spread into the glass. A level to a charge that stayed includes that rearrangement, which needn't be undone when the carrier returns. With the passivant: In r²SCAN charge 0 lies 0.37 eV lower, by its relaxation alone, once the defect has moved to a site nearby, which isn't counted here. With the passivant: In HSE06 these atoms have left their sites in the clean stack, by up to 2.0 Å: in charge +4 and +3, Al8. The energies and levels of such a charge include that rearrangement. With the passivant: In charge 0 the atoms ended in different forms in HSE06 and r²SCAN, so part of their difference is one of structure. With the passivant: In HSE06's charge +4 and +3 the stack has rebonded well beyond the defect, and an atom over 5 Å away has moved by over 1 Å. Its energy and levels include that rearrangement. With the passivant: In HSE06 the far atoms' potential fits the model of charge +4 and +3 poorly, so its correction is less sure. ", "HSE06": 3.24, "HISS": 3.95, "TASK": 2.23, "r²SCAN": 2.23}, {"member": "at a depth of 2.1 Å (O98, which was bonded to three Al)", "note": "In HSE06's charge +4 the passivant has left the vacancy's neighbours, and bonds only to O94 and O218. That charge's energies and levels are those of the open vacancy with the passivant beside it. Bare: In HSE06 the far atoms' potential fits the model of charge +2 poorly, so its correction is less sure. With the passivant: In HSE06 the far atoms' potential fits the model of charge +4 poorly, so its correction is less sure.", "HSE06": 3.14, "HISS": 3.78, "TASK": 2.52, "r²SCAN": 2.27}, {"member": "at a depth of 2.6 Å (O194, which was bonded to three Al)", "note": "In HSE06's charge +4 the passivant has left the vacancy's neighbours, and bonds only to O72 and O224. That charge's energies and levels are those of the open vacancy with the passivant beside it. In HSE06's charge +3 the passivant has left the vacancy's neighbours, and bonds only to O72 and O224. That charge's energies and levels are those of the open vacancy with the passivant beside it. In HSE06's charge +2 the added atoms are a molecule, H₂, with no bond to the stack. So they don't passivate it, and their binding energy is that molecule's own bond, less the cost of its place there. In HSE06's charge +1 the added atoms are a molecule, H₂, with no bond to the stack. So they don't passivate it, and their binding energy is that molecule's own bond, less the cost of its place there. Bare: In r²SCAN charge +2 lies 0.91 eV lower, by its relaxation alone, once the defect has moved to a site nearby, which isn't counted here. With the passivant: In HSE06 these atoms have left their sites in the clean stack, by up to 1.7 Å: in charge +2, Al13 and O188. The energies and levels of such a charge include that rearrangement. With the passivant: In HSE06's charge +2 the stack has rebonded well beyond the defect, and an atom over 5 Å away has moved by over 1 Å. Its energy and levels include that rearrangement. With the passivant: In HSE06 the far atoms' potential fits the model of charge +4 poorly, so its correction is less sure.", "HSE06": 3.21, "HISS": 3.81, "TASK": 2.71, "r²SCAN": 2.34}, {"member": "at a depth of 5.2 Å (O175, which was bonded to four Al)", "note": "In HSE06's charge +4 the passivant has left the vacancy's neighbours, and bonds only to O191 and O167. That charge's energies and levels are those of the open vacancy with the passivant beside it. In HSE06's charge +3 the passivant has left the vacancy's neighbours, and bonds only to O191, O81 and O167. That charge's energies and levels are those of the open vacancy with the passivant beside it. In HSE06's charge +1 the added atoms are a molecule, H₂, with no bond to the stack. So they don't passivate it, and their binding energy is that molecule's own bond, less the cost of its place there. This site's other passivants may count from the higher form, so their energies needn't compare with these. Bare: In HSE06 these atoms have left their sites in the clean stack, by up to 1.9 Å: in charge +2 and +1, Al16 and O73. The energies and levels of such a charge include that rearrangement. Bare: In charge 0 the atoms ended in different forms in HSE06 and r²SCAN, so part of their difference is one of structure. Bare: In HSE06's charge +2 and +1 the stack has rebonded well beyond the defect, and an atom over 5 Å away has moved by over 1 Å. Its energy and levels include that rearrangement. With the passivant: In HSE06 these atoms have left their sites in the clean stack, by up to 2.0 Å: in charge +4 and +2, Al16 and O73; in charge +3, O73. The energies and levels of such a charge include that rearrangement. With the passivant: In HSE06's charge +4, +3 and +2 the stack has rebonded well beyond the defect, and an atom over 5 Å away has moved by over 1 Å. Its energy and levels include that rearrangement. With the passivant: In HSE06 the far atoms' potential fits the model of charge +4 and +3 poorly, so its correction is less sure.", "HSE06": 4.18, "HISS": 4.82, "TASK": 3.47, "r²SCAN": 3.21}], "agreement": {"margin": 0.05, "HISS against HSE06": {"on_each_member's_sign": {"agree": 4, "disagree": 0}, "on_each_pair's_order": {"agree": 4, "disagree": 0, "too_close_to_tell": 2}, "mean_difference": 0.648, "mean_absolute_difference_as_percent_of_the_mean_size": 18.8, "mean_absolute_difference_in_changes_between_members_as_percent_of_their_mean_size": 10.5}, "TASK against HSE06": {"on_each_member's_sign": {"agree": 4, "disagree": 0}, "on_each_pair's_order": {"agree": 4, "disagree": 1, "too_close_to_tell": 1}, "mean_difference": -0.71, "mean_absolute_difference_as_percent_of_the_mean_size": 20.6, "mean_absolute_difference_in_changes_between_members_as_percent_of_their_mean_size": 51.4}, "r²SCAN against HSE06": {"on_each_member's_sign": {"agree": 4, "disagree": 0}, "on_each_pair's_order": {"agree": 4, "disagree": 0, "too_close_to_tell": 2}, "mean_difference": -0.93, "mean_absolute_difference_as_percent_of_the_mean_size": 27.0, "mean_absolute_difference_in_changes_between_members_as_percent_of_their_mean_size": 16.5}}}, {"quantity": "the level +1/0 with the passivant, in eV over the valence edge of amorphous Al₂O₃", "methods_and_checks": ["Plane-wave PAW DFT, with waves that fade out about a cutoff of 510 eV and end at 561, the one k-point (¼, ¼, ¼) and 0.01 eV of Gaussian smearing. The meta-GGA r²SCAN and the screened hybrid HSE06 each relaxed all the atoms, at a fixed lattice. The learned potential PET-MAD proposed the forms. Each defect is in its lowest held charge, and a group such as OH is whole unless a note says otherwise. A layer's band edges are calculated apart, in the same functional on a k-mesh, and lined up by the potential at its inner atoms. They are the bulk material's, and lack a thin layer's confinement, though a monolayer's are those of the lone sheet. A crystal's have r²SCAN's shift from spin–orbit coupling, which nothing else has, and a glass's lie in the tails of its bands. Against 10 measured activation energies of H₂'s reaction with dangling bonds and of the H's loss, with zero-point terms, HSE06 was 0.35 eV off on average (16% of their size). That missed our marks, but beat predicting no change between like cases. The others' mean misses were: HISS 0.36 eV (17%), r²SCAN 0.39 eV (18%). At the Si and Ge of a channel, its barriers counted from H₂ in the gas were on average 0.33 eV too low (21%), and its energies to free an H atom 0.48 eV too high (18%). Some of the measured barriers count from H₂ dissolved in the oxide, which could move that first error by 0.1 eV (6%) either way. Those are all in Si, SiGe, SiC or SiO₂, and no other material's, passivant's or step's energy was checked. r²SCAN's anharmonic X–H stretches were on average 2.6% from 12 measured ones, some of them on free surfaces. That failed our check, as it did no better between like cases than predicting no change. Against 10 measured levels of dangling bonds at Si and SiC under SiO₂, HSE06 was 0.58 eV off on average (28% of the gap). That failed our check, as it did no better between like cases than predicting no change. On Si its +1/0 levels were on average 0.31 eV too low (28%), and its 0/−1 levels 0.13 eV too high (12%). On SiC those of a C adatom over a second-layer C, which may not be the measured centre, were 2.01 eV too high (62%). Against 46 measured levels of main-group defects in bulk crystals, placed in the middle of such stacks' channels, HSE06 gave a value for 43, and was 0.13 eV off on average (7% of the gap). That missed our marks, but beat predicting no change between like cases. Against 24 measured levels of transition metals placed likewise, HSE06 was 0.18 eV off on average (13% of the gap). That passed our check. Against 9 measured levels in insulators, which are less surely assigned, HSE06 gave a value for 7, and was 0.54 eV off on average (8% of the insulator's calculated gap), mostly too low. That missed our marks, but beat predicting no change between like cases. Against 36 measured valence offsets at insulators, HSE06 was 0.73 eV off on average (36% of their size), mostly too low. That missed our marks, but beat predicting no change between like cases. HSE06's isotropic hyperfine couplings were a median of 22% from 9 measured ones. That missed our marks, but beat predicting no change between like cases."], "members": [{"member": "at a depth of 1.2 Å (O118, which was bonded to three Al)", "note": "In HSE06 these two charges are never the lowest together. In HSE06's charge +4 the passivant has left the vacancy's neighbours, and bonds only to O77 and O194. That charge's energies and levels are those of the open vacancy with the passivant beside it. In HSE06's charge +3 the passivant has left the vacancy's neighbours, and bonds only to O77 and O194. That charge's energies and levels are those of the open vacancy with the passivant beside it. This site's other passivants may count from the higher form, so their energies needn't compare with these. Bare: In HSE06's charge −1 and −2 every held start rebonded, so that the defect left the site at which it was made, or spread into the glass. A level to a charge that stayed includes that rearrangement, which needn't be undone when the carrier returns. Bare: In HSE06 these atoms have left their sites in the clean stack, by up to 2.0 Å: in charge +2 and +1, Al8. The energies and levels of such a charge include that rearrangement. Bare: In HSE06's charge +2 and +1 the stack has rebonded well beyond the defect, and an atom over 5 Å away has moved by over 1 Å. Its energy and levels include that rearrangement. Bare: In HSE06 the far atoms' potential fits the model of charge +2 poorly, so its correction is less sure. With the passivant: In HSE06's charge +1 every held start rebonded, so that the defect left the site at which it was made, or spread into the glass. A level to a charge that stayed includes that rearrangement, which needn't be undone when the carrier returns. With the passivant: In r²SCAN charge 0 lies 0.37 eV lower, by its relaxation alone, once the defect has moved to a site nearby, which isn't counted here. With the passivant: In HSE06 these atoms have left their sites in the clean stack, by up to 2.0 Å: in charge +4 and +3, Al8. The energies and levels of such a charge include that rearrangement. With the passivant: In charge 0 the atoms ended in different forms in HSE06 and r²SCAN, so part of their difference is one of structure. With the passivant: In HSE06's charge +4 and +3 the stack has rebonded well beyond the defect, and an atom over 5 Å away has moved by over 1 Å. Its energy and levels include that rearrangement. With the passivant: In HSE06 the far atoms' potential fits the model of charge +4 and +3 poorly, so its correction is less sure. ", "HSE06": 1.61, "HISS": 2.11, "TASK": 1.38, "r²SCAN": 0.82}, {"member": "at a depth of 2.1 Å (O98, which was bonded to three Al)", "note": "In HSE06 these two charges are never the lowest together. In HSE06's charge +4 the passivant has left the vacancy's neighbours, and bonds only to O94 and O218. That charge's energies and levels are those of the open vacancy with the passivant beside it. Bare: In HSE06 the far atoms' potential fits the model of charge +2 poorly, so its correction is less sure. With the passivant: In HSE06 the far atoms' potential fits the model of charge +4 poorly, so its correction is less sure.", "HSE06": 1.73, "HISS": 2.29, "TASK": 0.69, "r²SCAN": 0.87}, {"member": "at a depth of 2.6 Å (O194, which was bonded to three Al)", "note": "In HSE06 these two charges are never the lowest together. In HSE06's charge +4 the passivant has left the vacancy's neighbours, and bonds only to O72 and O224. That charge's energies and levels are those of the open vacancy with the passivant beside it. In HSE06's charge +3 the passivant has left the vacancy's neighbours, and bonds only to O72 and O224. That charge's energies and levels are those of the open vacancy with the passivant beside it. In HSE06's charge +2 the added atoms are a molecule, H₂, with no bond to the stack. So they don't passivate it, and their binding energy is that molecule's own bond, less the cost of its place there. In HSE06's charge +1 the added atoms are a molecule, H₂, with no bond to the stack. So they don't passivate it, and their binding energy is that molecule's own bond, less the cost of its place there. Bare: In r²SCAN charge +2 lies 0.91 eV lower, by its relaxation alone, once the defect has moved to a site nearby, which isn't counted here. With the passivant: In HSE06 these atoms have left their sites in the clean stack, by up to 1.7 Å: in charge +2, Al13 and O188. The energies and levels of such a charge include that rearrangement. With the passivant: In HSE06's charge +2 the stack has rebonded well beyond the defect, and an atom over 5 Å away has moved by over 1 Å. Its energy and levels include that rearrangement. With the passivant: In HSE06 the far atoms' potential fits the model of charge +4 poorly, so its correction is less sure.", "HSE06": 1.76, "HISS": 2.39, "TASK": 1.08, "r²SCAN": 0.96}, {"member": "at a depth of 5.2 Å (O175, which was bonded to four Al)", "note": "In HSE06 these two charges are never the lowest together. In HSE06's charge +4 the passivant has left the vacancy's neighbours, and bonds only to O191 and O167. That charge's energies and levels are those of the open vacancy with the passivant beside it. In HSE06's charge +3 the passivant has left the vacancy's neighbours, and bonds only to O191, O81 and O167. That charge's energies and levels are those of the open vacancy with the passivant beside it. In HSE06's charge +1 the added atoms are a molecule, H₂, with no bond to the stack. So they don't passivate it, and their binding energy is that molecule's own bond, less the cost of its place there. This site's other passivants may count from the higher form, so their energies needn't compare with these. Bare: In HSE06 these atoms have left their sites in the clean stack, by up to 1.9 Å: in charge +2 and +1, Al16 and O73. The energies and levels of such a charge include that rearrangement. Bare: In charge 0 the atoms ended in different forms in HSE06 and r²SCAN, so part of their difference is one of structure. Bare: In HSE06's charge +2 and +1 the stack has rebonded well beyond the defect, and an atom over 5 Å away has moved by over 1 Å. Its energy and levels include that rearrangement. With the passivant: In HSE06 these atoms have left their sites in the clean stack, by up to 2.0 Å: in charge +4 and +2, Al16 and O73; in charge +3, O73. The energies and levels of such a charge include that rearrangement. With the passivant: In HSE06's charge +4, +3 and +2 the stack has rebonded well beyond the defect, and an atom over 5 Å away has moved by over 1 Å. Its energy and levels include that rearrangement. With the passivant: In HSE06 the far atoms' potential fits the model of charge +4 and +3 poorly, so its correction is less sure.", "HSE06": 1.72, "HISS": 2.36, "TASK": 0.81, "r²SCAN": 0.84}], "agreement": {"margin": 0.05, "HISS against HSE06": {"on_each_member's_sign": {"agree": 4, "disagree": 0}, "on_each_pair's_order": {"agree": 3, "disagree": 0, "too_close_to_tell": 3}, "mean_difference": 0.583, "mean_absolute_difference_as_percent_of_the_mean_size": 34.2, "mean_absolute_difference_in_changes_between_members_as_percent_of_their_mean_size": 106.5}, "TASK against HSE06": {"on_each_member's_sign": {"agree": 4, "disagree": 0}, "on_each_pair's_order": {"agree": 0, "disagree": 3, "too_close_to_tell": 3}, "mean_difference": -0.715, "mean_absolute_difference_as_percent_of_the_mean_size": 41.9, "mean_absolute_difference_in_changes_between_members_as_percent_of_their_mean_size": 578.3}, "r²SCAN against HSE06": {"on_each_member's_sign": {"agree": 4, "disagree": 0}, "on_each_pair's_order": {"agree": 1, "disagree": 0, "too_close_to_tell": 5}, "mean_difference": -0.833, "mean_absolute_difference_as_percent_of_the_mean_size": 48.8, "mean_absolute_difference_in_changes_between_members_as_percent_of_their_mean_size": 71.7}}}]}